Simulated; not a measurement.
{"formula": "YZr3C2S2", "space_group": "P3m1", "property": "Bader charges", "method": {"name": "r²SCAN, with Bader's analysis of the density", "program": "our DFT code", "known_error": "In our tests on over 100 crystals, our DFT code's and VASP's mean charges of an element differed by 0.01 e in the median, and by about 0.3 e at most, in perchlorates, where our DFT code's match a calculation with all the electrons."}, "notes": ["A Bader charge is not an oxidation state: in a salt it's usually smaller, and in an alloy it also counts how the atoms share the space.", "Our own script averages the atoms' charges, and gives any maximum of the density on a bond between two like atoms of a non-metal or metalloid to those atoms.", "Electrons between the atoms, as in an electride, count as an atom's unless the density has a maximum there."], "structure": {"cell": {"a": 3.48, "c": 12.427}, "sites": [["Y", "1a", 0, 0, 0], ["Zr", "1a", 0, 0, 0.3026], ["Zr", "1b", "1/3", "2/3", 0.498], ["Zr", "1b", "1/3", "2/3", 0.791], ["C", "1c", "2/3", "1/3", 0.4007], ["C", "1c", "2/3", "1/3", 0.884], ["S", "1a", 0, 0, 0.6438], ["S", "1b", "1/3", "2/3", 0.1598]], "relaxed_in": "r²SCAN", "starting_structure": "a calculated one from the Open Quantum Materials Database"}, "values": {"mean_charges_e": {"Y": 1.71, "Zr": 1.86, "C": -2.22, "S": -1.42}, "mean_basin_volumes_Å3": {"Y": 14.1, "Zr": 12.8, "C": 16.2, "S": 22.6}}, "ground_state": {"method": "r²SCAN", "program": "our DFT code", "energy_above_hull_meV_per_atom": 82, "magnetic_order": "none"}, "run_times": {"this_property": ["Our DFT code, r²SCAN single point with Bader charges (8 atoms, 784 k-points): 14 s on 4 vCPUs (AMD EPYC)."]}}